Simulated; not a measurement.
{"formula": "C14H8Mn2N2O10", "space_group": "P2_1/c", "property": "orbital make-up of the electronic states", "method": {"name": "r²SCAN+rVV10, with Löwdin's projections of the states", "program": "our DFT code", "known_error": "In our tests on 61 crystals, our DFT code and VASP agreed within 0.05 eV on a centre and 1 point on a share nine times in ten, but another choice of orbitals often changes a share by 10 to 60% of itself, and typically moves a centre by 0.1 eV, or by 0.3 for an early metal's d and 0.7 for a metal's p."}, "notes": ["Our DFT code projects the states on free atoms' orbitals, made orthogonal by Löwdin's method, and our own script averages over energy, so counts and shares are approximate.", "A shell's centre is the mean energy of the middle 80% of its filled states, over all its element's atoms, and its marks are the means around their 10% and 90% points. Its count includes its share of the bonds, so a formally empty shell has one too.", "What a shell has below the lowest energy that is counted, as in the 2s bands of N, O and F, is left out, so its count can be short.", "Energies are from the valence-band top, and states are counted down to −12 eV. A shell may have gaps between its marks, so its centre is a mean and needn't be a level. Weight in a distant band can pull a mark far out, and the centre too.", "The shares of the highest filled and the lowest empty state are means over any states that are degenerate with them. Those within 0.3 eV can differ, since a flatter band nearby can outweigh that state.", "The rest of the states lies in shells that aren't named, such as most elements' outer s, or in no orbital, as between the atoms. Most metals' empty p shells aren't projected on, so their neighbours' counts and shares take in part of that weight.", "The remaining notes are on the crystal's structure and ground state.", "Without a U, the gap in r²SCAN+rVV10 of a compound with moments on an open d shell can be several times too narrow.", "r²SCAN+rVV10 can choose the wrong magnetic order, or give one to a crystal that really has none."], "structure": {"cell": {"a": 11.288, "b": 5.271, "c": 14.811, "beta": 122.63}, "sites": [["N", "4e", 0.2103, 0.1668, 0.244], ["H", "4e", 0.1326, 0.2451, 0.4691], ["H", "4e", 0.2162, 0.0225, 0.5599], ["H", "4e", 0.363, 0.1576, 0.9995], ["H", "4e", 0.4716, 0.7537, 0.8548], ["Mn", "4e", 0.015, 0.2343, 0.5902], ["C", "4e", 0.1277, 0.0155, 0.811], ["C", "4e", 0.2366, 0.2095, 0.8312], ["C", "4e", 0.2447, 0.6727, 0.6539], ["C", "4e", 0.2935, 0.5257, 0.7552], ["C", "4e", 0.3495, 0.2325, 0.4329], ["C", "4e", 0.4095, 0.5961, 0.8537], ["C", "4e", 0.44, 0.0347, 0.4462], ["O", "4e", 0.0434, 0.5503, 0.2162], ["O", "4e", 0.1224, 0.101, 0.5057], ["O", "4e", 0.1234, 0.6112, 0.5757], ["O", "4e", 0.1307, 0.5572, 0.3936], ["O", "4e", 0.322, 0.6561, 0.1551]], "relaxed_in": "r²SCAN+rVV10", "starting_structure": "a measured one from the Crystallography Open Database"}, "values": {"filled_shells": {"N 2p": {"electrons_per_atom": 3.3, "centre_eV": -5.45, "lower_mark_eV": -9.3, "upper_mark_eV": -2.6}, "H 1s": {"electrons_per_atom": 0.5, "centre_eV": -7.78, "lower_mark_eV": -9.9, "upper_mark_eV": -4.9}, "Mn 3d": {"electrons_per_atom": 5.2, "centre_eV": -1.5, "lower_mark_eV": -4.4, "upper_mark_eV": -0.2}, "C 2p": {"electrons_per_atom": 2.2, "centre_eV": -6.27, "lower_mark_eV": -9.6, "upper_mark_eV": -2.7}, "O 2p": {"electrons_per_atom": 4.8, "centre_eV": -4.77, "lower_mark_eV": -8.7, "upper_mark_eV": -2.2}}, "shares_within_0.3_eV_of_the_valence_band_top_percent": {"Mn 3d": 66, "O 2p": 22, "N 2p": 4, "C 2p": 3, "the rest": 5}, "shares_within_0.3_eV_of_the_conduction_band_bottom_percent": {"C 2p": 61, "N 2p": 28, "O 2p": 6, "Mn 3d": 2, "the rest": 3}, "shares_of_the_highest_filled_state_percent": {"Mn 3d": 65, "O 2p": 23, "N 2p": 4, "C 2p": 3, "the rest": 5}, "shares_of_the_lowest_empty_state_percent": {"C 2p": 60, "N 2p": 28, "O 2p": 6, "Mn 3d": 2, "the rest": 3}}, "ground_state": {"method": "r²SCAN+rVV10", "program": "our DFT code", "energy_above_hull_meV_per_atom": 167, "magnetic_order": "antiferromagnetic"}, "run_times": {"this_property": ["Our DFT code, r²SCAN+rVV10 single point with density of states (72 atoms, 45 k-points, 275-point k-mesh for the density of states, spin-polarised): 16 min on 16 vCPUs (AMD EPYC)."]}}